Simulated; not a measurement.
{"formula": "Ca4Ti3SnSi4O20", "space_group": "P-1", "property": "dielectric response", "method": {"name": "r²SCAN perturbation theory, at 0 K", "program": "dft", "known_error": "In our tests against measurements, in r²SCAN, electronic permittivities under 5, in transition metals' compounds, were typically 10% off (4 crystals), and static ones from 20 to 40 were 16% off (20, mostly measured at room temperature)."}, "notes": ["But for a few atoms, the crystal's cell is nearly 2 copies of a smaller one. The smaller cell's bands and phonon branches are folded into this one's zone, so a gap may be direct, or a state or mode lie at Γ, only by that folding.", "The indices and the reflectance, at normal incidence, hold well below the gap and above the vibrations, and the polarisability is by Clausius and Mossotti's relation. A single permittivity is a mean over directions, and the single index and the reflectance follow from the mean electronic permittivity. The principal indices are listed lowest first, and the birefringence is their spread.", "Tensors have x along a and y in the plane of a and b, and a Born tensor is that of the atom at its site's listed position, with a row for each direction of the field. An element's sites are numbered in the structure's order.", "The listed frequencies are harmonic, at Γ and transverse, with each degenerate set given once. Stability away from Γ wasn't calculated.", "The values leave out spin–orbit coupling.", "The remaining notes are on the crystal's structure and ground state.", "In a wide-gap oxide of Ti, V, Nb, Ta, Mo or W, the gap in r²SCAN is typically 0 to 15% below the measured edge of absorption, by our tests."], "values": {"static_permittivity": 20.5, "electronic_permittivity": 3.82, "ionic_permittivity": 16.7, "refractive_index": 1.95, "principal_refractive_indices": [1.9, 1.925, 2.033], "birefringence": 0.133, "reflectance_below_the_gap": 0.104, "electronic_polarisability_Å3_per_formula_unit": 43.3, "static_permittivity_tensor": [[15.2, 3.6, 3.5], [3.6, 17.9, 7.0], [3.5, 7.0, 28.5]], "electronic_permittivity_tensor": [[3.71, 0, 0.04], [0, 3.67, 0.16], [0.04, 0.16, 4.07]], "born_charges_e": [{"site": "Ca1", "mean": 2.52, "tensor": [[2.52, -0.14, -0.09], [-0.23, 2.69, -0.04], [-0.26, -0.02, 2.36]]}, {"site": "Ca2", "mean": 2.4, "tensor": [[2.66, -0.11, -0.11], [-0.1, 2.56, -0.12], [-0.09, -0.12, 1.99]]}, {"site": "Ti1", "mean": 5.77, "tensor": [[4.85, 0.09, 0.7], [0.66, 5.43, 0.93], [1.31, -0.11, 7.04]]}, {"site": "Ti2", "mean": 5.63, "tensor": [[5.18, 0.41, 0.38], [0.1, 5.0, 0.97], [-0.54, 1.01, 6.71]]}, {"site": "Sn", "mean": 4.72, "tensor": [[3.87, -0.03, 0.2], [0.28, 4.3, 0.64], [0.41, -0.1, 5.98]]}, {"site": "Si1", "mean": 3.55, "tensor": [[3.8, -0.31, -0.58], [-0.34, 3.7, -0.7], [0.16, 0.16, 3.14]]}, {"site": "Si2", "mean": 3.52, "tensor": [[3.76, -0.22, -0.28], [-0.25, 3.21, -0.49], [0.23, 0.2, 3.58]]}, {"site": "O1", "mean": -2.12, "tensor": [[-2.57, 0.42, -0.61], [0.36, -1.99, 0.37], [-0.6, 0.26, -1.8]]}, {"site": "O2", "mean": -2.22, "tensor": [[-2.9, -0.55, 0.78], [-0.46, -1.84, 0.41], [0.82, 0.36, -1.92]]}, {"site": "O3", "mean": -2.94, "tensor": [[-1.9, 0.03, -1.01], [-0.03, -1.94, -1.53], [-1.03, -1.39, -4.99]]}, {"site": "O4", "mean": -2.26, "tensor": [[-1.74, -0.2, 0.32], [-0.25, -3.31, 0.99], [0.11, 0.78, -1.75]]}, {"site": "O5", "mean": -2.07, "tensor": [[-1.82, 0.26, 0.27], [0.23, -2.18, -0.46], [0.28, -0.55, -2.21]]}, {"site": "O6", "mean": -2.12, "tensor": [[-2.21, 0.49, 0.53], [0.54, -2.36, -0.52], [0.4, -0.53, -1.79]]}, {"site": "O7", "mean": -2.13, "tensor": [[-1.69, -0.01, 0.15], [0.08, -2.52, 0.67], [-0.04, 0.66, -2.18]]}, {"site": "O8", "mean": -2.55, "tensor": [[-1.66, 0.13, -0.42], [0.2, -2.02, -1.2], [-0.21, -1.27, -3.97]]}, {"site": "O9", "mean": -2.26, "tensor": [[-3.11, -0.63, 0.91], [-0.57, -1.94, 0.52], [0.62, 0.26, -1.74]]}, {"site": "O10", "mean": -2.18, "tensor": [[-2.69, 0.39, -0.7], [0.25, -1.92, 0.32], [-0.71, 0.3, -1.95]]}], "infrared_active_frequencies_cm-1": [70, 84, 92, 134, 155, 160, 167, 187, 215, 220, 224, 239, 252, 259, 265, 277, 287, 298, 306, 312, 319, 328, 334, 351, 357, 366, 397, 413, 426, 460, 484, 492, 530, 536, 544, 550, 562, 579, 591, 779, 844, 856, 865, 871, 892, 896, 921, 993], "permittivity_that_each_adds": [2.64, 1.83, 0.18, 0.17, 0.14, 0.21, 0.03, 1.65, 0.92, 0.04, 1.45, 0.19, 0.39, 0.08, 0.1, 0.37, 0.42, 0.68, 0.95, 0.3, 0.3, 0.82, 0.28, 0.03, 0.04, 0.08, 0.23, 0.08, 0.05, 0.03, 0.29, 0.01, 0.01, 0.03, 0.05, 0.21, 0.08, 0.08, 0.52, 0.03, 0.27, 0.11, 0.04, 0.07, 0.1, 0.08, 0.06, 0.0], "other_optical_frequencies_cm-1": [66, 80, 93, 131, 145, 161, 174, 191, 206, 223, 232, 254, 263, 272, 292, 301, 317, 326, 328, 338, 343, 349, 366, 374, 398, 425, 440, 489, 501, 526, 537, 544, 556, 568, 570, 733, 757, 847, 861, 873, 879, 904, 912, 983, 995], "highest_polar_longitudinal_frequency_cm-1": 1014}, "structure": {"cell": {"a": 5.46, "b": 5.493, "c": 13.005, "alpha": 92.21, "beta": 92.6, "gamma": 105.9}, "sites": [["Ca", "2i", 0.0366, 0.7052, 0.3649], ["Ca", "2i", 0.4607, 0.8037, 0.1268], ["Ti", "1a", 0, 0, 0], ["Ti", "2i", 0.247, 0.2538, 0.2472], ["Sn", "1h", 0.5, 0.5, 0.5], ["Si", "2i", 0.1955, 0.5544, 0.8776], ["Si", "2i", 0.3055, 0.9402, 0.6282], ["O", "2i", 0.0811, 0.5077, 0.1875], ["O", "2i", 0.0941, 0.9534, 0.712], ["O", "2i", 0.1953, 0.055, 0.1243], ["O", "2i", 0.2078, 0.33, 0.9547], ["O", "2i", 0.2369, 0.6677, 0.5626], ["O", "2i", 0.2544, 0.8259, 0.9439], ["O", "2i", 0.2846, 0.1578, 0.549], ["O", "2i", 0.291, 0.4467, 0.3695], ["O", "2i", 0.414, 0.546, 0.7965], ["O", "2i", 0.415, 1.0003, 0.3092]], "relaxed_in": "r²SCAN", "starting_structure": "a calculated one from the Materials Project"}, "ground_state": {"method": "r²SCAN", "program": "dft", "energy_above_hull_meV_per_atom": 1, "magnetic_order": "none"}, "notes_on_the_results": {"notes": ["Of the 16.7 that the ions add to the mean permittivity, 2.64 comes from the vibration at 70 cm⁻¹ (kinetic energy 67% Ca and 16% O), 1.83 from that at 84 cm⁻¹ (72% Ca and 11% Ti) and 1.65 from that at 187 cm⁻¹ (57% O, 15% Ti, 13% Si and 12% Sn). The polar vibrations' mean frequency, weighted by what each adds and taken over inverse squares, is 129 cm⁻¹.", "The lowest optical vibration's kinetic energy is 78% Ca and 17% O, and the highest one's 66% O and 30% Si.", "The structure's symmetry forbids piezoelectricity."]}, "run_times": {"this_property": ["r²SCAN DFPT Γ-point phonons, permittivity and Born charges with their ground state (32 atoms, 30 k-points, further k-points of its own for the field's response): 2.4 min on 16 vCPUs (Intel Xeon)."]}}